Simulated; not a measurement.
{"formula": "Y3Pd", "space_group": "Pnma", "property": "surface energy and work function", "of": {"face": "(1 0 0)", "termination": "Y, with Pd at 0.60 Å beneath it as cut"}, "method": {"name": "r²SCAN on a slab", "program": "dft", "known_error": "In our r²SCAN tests on four faces of Fe and Ni, work functions were 0.25 to 1.0 eV too low, and Fe's mean surface energy matched measurement; other magnets' are untested."}, "notes": ["The slab was started in the crystal's magnetic order, and no other was tried at the face.", "The surface stress is rough: in our test on one face of a metal, it went from 0.8 to 1.9 N/m with the mesh and the thickness.", "The cut breaks 15.7 Y–Y (3.59 to 3.66 Å) and 9.4 Y–Pd (2.87 to 2.90 Å) bonds per nm², for the two new faces together.", "The slab is bare and stoichiometric. A learned potential (PET-OMat) chose its cut and starting positions, from which r²SCAN relaxed it. A reconstruction may have been missed, and no other thickness was tried."], "caution": "The crystal's structure or ground state is in some doubt; see the notes after the results.", "structure": {"cell": {"a": 7.077, "b": 9.902, "c": 6.452}, "sites": [["Y", "4c", 0.0308, 0.25, 0.1393], ["Y", "8d", 0.1752, 0.0633, 0.6766], ["Pd", "4c", 0.3849, 0.25, 0.941]], "relaxed_in": "r²SCAN", "starting_structure": "a calculated one from the Materials Project", "slab": {"atoms": 32, "thickness_A": 14.2, "surface_cell": {"a": 6.45, "b": 9.9, "gamma": 90.0}}}, "values": {"surface_energy_J_per_m2": 1.13, "work_function_eV": 3.28, "tensile_surface_stress_averaged_over_directions_N_per_m": 1.1, "outer_atoms_move_out_from_slab_middle_A": {"Y": -0.23}}, "ground_state": {"method": "r²SCAN", "program": "dft", "energy_above_hull_meV_per_atom": 0, "magnetic_order": "ferromagnetic"}, "notes_on_the_results": {"notes": ["Another cut of this face gives 1.25 J/m².", "The remaining notes are on the crystal's structure and ground state.", "DFT often gives a metal weak moments that the real one lacks, so this one's may not be real."]}, "run_times": {"this_property": ["The learned potential PET-OMat, first guess at the structure, which DFT may not use (16 atoms): 11 s on 4 vCPUs (AMD EPYC).", "The learned potential PET-OMat, screening and relaxations of candidate slabs, 4 runs (at most 96 atoms): from 52 s (1 face) to 3.5 min (14 faces) on 16 vCPUs (AMD EPYC), summing to 6.3 min.", "r²SCAN relaxation in a fixed cell, 4 runs (32 atoms, spin-polarised, cell with vacuum): from 3.5 min (24 k-points, 5 steps) to 8.0 min (24 k-points, 6 steps) on 16 vCPUs (AMD EPYC), summing to 19 min.", "r²SCAN single point, 7 runs (spin-polarised): from 1.8 min (16 atoms, 540 k-points) to 9.6 min (32 atoms, 54 k-points, cell with vacuum) on 16 vCPUs (AMD EPYC), summing to 31 min.", "Together these used 15 vCPU-hours.", "These runs were for 4 cuts of its faces together."]}}